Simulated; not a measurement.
{"formula": "NiPdTe3", "space_group": "Pm", "property": "band gap", "method": {"name": "HSE06, without phonons or spin–orbit coupling, but for the values that name the coupling", "program": "dft", "known_error": "In our tests HSE06 closed several narrow gaps, of up to 0.3 eV, and an optical one of 0.75 eV. A zero can also be false where the real crystal has a lower symmetry."}, "notes": ["The calculation keeps the crystal's symmetry, so it could miss a gap that needs orbitals or charges to order, or atoms to pair."], "structure": {"cell": {"a": 5.519, "b": 3.77, "c": 6.197, "beta": 113.47}, "sites": [["Ni", "1a", 0, 0, 0], ["Pd", "1b", 0.4479, 0.5, 0.3118], ["Te", "1a", 0.5756, 0, 0.643], ["Te", "1b", 0.2012, 0.5, 0.8521], ["Te", "1b", 0.914, 0.5, 0.2359]], "relaxed_in": "r²SCAN", "starting_structure": "a calculated one from the Alexandria database"}, "values": {"band_gap_eV": 0.0, "band_gap_with_spin_orbit_eV": 0.0}, "ground_state": {"method": "r²SCAN", "program": "dft", "energy_above_hull_meV_per_atom": 91, "band_gap_eV": 0.0, "band_gap_with_spin_orbit_eV": 0.0, "magnetic_order": "none"}, "notes_on_the_results": {"notes": ["When HSE06 is made self-consistent with spin–orbit coupling, there is still no gap."]}, "run_times": {"this_property": ["HSE06 single point with band energies (5 atoms, 150 k-points, bands at 11 k-points): 21 s on 16 vCPUs (Intel Xeon).", "HSE06 single point (5 atoms, 150 k-points): 36 s on 16 vCPUs (Intel Xeon).", "r²SCAN+SOC single point with band energies (5 atoms, 240 k-points, with a search for the band edges over many further k-points): 21 s on 16 vCPUs (Intel Xeon).", "HSE06+SOC single point with band energies (5 atoms, 150 k-points, bands at 3 k-points): 3.5 min on 16 vCPUs (Intel Xeon).", "Together these used 77 vCPU-minutes."]}}